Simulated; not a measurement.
{"formula": "Ca2Zr3O8", "space_group": "C2/m", "property": "point defect", "of": {"defect": "Li on Ca's site"}, "method": {"name": "DD-RSH-CAM supercell at one k-point, with the atoms held where r²SCAN left them after a search in PBEsol, and corrected for its size", "program": "VASP 6.6.1, with our DFT code for the band gap and the permittivities, and pydefect 0.10.1 for the correction", "known_error": "Four deep acceptors' levels were 0.4 to 1.2 eV deeper than measured."}, "notes": ["Charges from +1 to −1 were calculated, in a supercell of 65 atoms whose images lie 9.7 Å apart. There, at one mean-value k-point, away from Γ, VASP relaxed nine defect structures with PBEsol, and then, with r²SCAN, the best at each charge that the defect held. A relaxation stops, often at its first step in the second functional, once it is predicted to gain under 4 meV more in the first or 8 meV in the second, and that gain is counted. One that runs out of steps may have up to 50 meV left. The size correction (after Kumagai and Oba) uses a static permittivity of 10.7 to 19.2 by axis.", "VASP then ran DD-RSH-CAM on three of the defect's structures and on the perfect cell, with the atoms held. Those are the states that were stable in r²SCAN or might become so, and the hybrid hasn't tested any other charge. The valence-band top is the perfect cell's highest level, moved by r²SCAN's step from its k-point to the true top, and the gap of 7.0 eV is DD-RSH-CAM's by our DFT code. DD-RSH-CAM's share of exact exchange falls from 100% at short range to 27% at long range, which is the inverse of the crystal's electronic permittivity, and is half way between at 0.3 Å. Where a band edge is made of d levels whose shell isn't full, DD-RSH-CAM's gap can be far too wide: by 1 to 3 eV in the monoxides from MnO to NiO (Liu et al., 2020, J. Phys.: Condens. Matter 32, 015502). In our tests it is 0.7 eV too wide in TiO₂, whose shell is empty, and in LiCoO₂, whose cobalt has no moment, it is 6.5 eV where HSE06 gives 4.2.", "This Li has no valence electron left to give once the defect's charge is −1, so at +1 the further holes are on the host's atoms. Only the nearest neighbours are listed, so longer bonds may be left out.", "The remaining notes are on the crystal's structure and ground state.", "The gap in r²SCAN is typically 20 to 30% too narrow, by our tests."], "caution": "Some of these results are doubtful; see the notes after them.", "values": {"host_band_gap_eV": 7.02, "stable_charges": [1, 0, -1], "further_charges_may_be_stable": true, "transition_levels": [{"charges": "+1/0", "above_valence_band_eV": 1.26, "below_conduction_band_eV": 5.76}, {"charges": "0/-1", "above_valence_band_eV": 2.23, "below_conduction_band_eV": 4.79}]}, "structure": {"cell": {"a": 11.301, "b": 6.514, "c": 5.422, "beta": 111.2}, "sites": [["Ca", "4i", 0.2799, 0, 0.849], ["Zr", "2a", 0, 0, 0], ["Zr", "4h", 0, 0.2639, 0.5], ["O", "4i", 0.1017, 0, 0.4138], ["O", "4i", 0.3968, 0, 0.5687], ["O", "8j", 0.1109, 0.2185, 0.8974]], "relaxed_in": "r²SCAN", "starting_structure": "a calculated one from the Open Quantum Materials Database"}, "ground_state": {"method": "r²SCAN", "program": "our DFT code", "energy_above_hull_meV_per_atom": 59, "magnetic_order": "none"}, "notes_on_the_results": {"notes": ["As the Fermi level rises through the gap, the defect's charge goes from +1 to 0, then −1. (+1/0) lies 1.26 eV above the valence-band top and 5.76 eV below the conduction-band bottom. (0/−1) lies 2.23 eV above the valence-band top and 4.79 eV below the conduction-band bottom.", "Counting from the valence-band top, the study from r²SCAN's energies, in HSE06's gap of 5.4 eV, has (0/−1) at 1.21 eV. That puts (0/−1) 4.19 eV below HSE06's conduction-band bottom. That study's energy at a charge of 0 isn't plain r²SCAN's, whose self-interaction tends to spread a carrier. The trapped hole's energy is taken from its orbital, as calculated in the same structure without that carrier.", "At a charge of −1, it has 3 O at 2.00 to 2.10 Å, where Ca had 6 O at 2.35 to 2.49 Å (of which 3 O are now 3.12 to 3.21 Å away), and lies 0.7 Å off the site. At a charge of 0, with one unpaired electron and 81% of the atoms' spin on one O, it has 3 O at 2.00 to 2.14 Å, where Ca had 6 O at 2.35 to 2.49 Å (of which 3 O are now 3.04 to 3.24 Å away), and lies 0.7 Å off the site. At a charge of +1, it has 4 O at 2.15 to 2.30 Å, where Ca had 6 O at 2.35 to 2.49 Å (of which 2 O are now 2.99 to 3.73 Å away), and lies 0.7 Å off the site, and two O have formed a bond of 1.57 Å.", "At a charge of +1, DD-RSH-CAM leaves a force of 0.8 eV/Å, net of any in the perfect cell, on an atom, so that state might gain up to some tenths of an eV by relaxing. With self-interaction taken out, the study in r²SCAN traps a hole 1.21 eV from the valence-band top, at a charge of 0. Methods can differ by half an eV or more on such a carrier, even on one structure.", "No starting structure put a second hole into the first one's distortion, so a state with two may lie lower than any here, which would deepen its level or add one.", "In the study in r²SCAN, the last hole at a charge of +1 is bound hardly more deeply, if at all, than one that traps itself in the perfect crystal, which gains 0.78 eV with its self-interaction avoided. So it may belong or pass to the host, and that charge may not be stable.", "The remaining notes are on the crystal's structure and ground state.", "Learned potentials relaxed some other structures of this formula and put them higher, and DFT didn't calculate them, so one may still be lower."]}, "run_times": {"this_property": ["Our DFT code, r²SCAN DFPT permittivity and Born charges with their ground state (13 atoms, 60 k-points, further k-points of its own for the field's response): 19 s on 4 vCPUs (AMD EPYC 9R45).", "Our DFT code, RPA@r²SCAN dielectric matrix at one q-point with its ground state (13 atoms, 4 k-points, 776 empty bands, 150 eV screening cutoff): 12 s on 16 vCPUs (AMD EPYC).", "Our DFT code, DD-RSH-CAM single point (13 atoms, 30 k-points): 22 s on 16 vCPUs (AMD EPYC).", "Our DFT code, DD-RSH-CAM's screened stand-in single point with band energies (13 atoms, 30 k-points, bands at 6 k-points): 47 s on 16 vCPUs (Intel Xeon).", "Our DFT code, r²SCAN single point (13 atoms, 60 k-points): 6 s on 4 vCPUs (Intel Xeon Platinum 8488C).", "Our DFT code, HSE06 single point with band energies (13 atoms, 30 k-points, bands at 6 k-points): 40 s on 16 vCPUs (AMD EPYC).", "Our DFT code, r²SCAN single point with band energies (13 atoms, 135 k-points, bands at 4 k-points): 13 s on 4 vCPUs (Intel Xeon 6975P-C).", "Our DFT code, r²SCAN DFPT Γ-point phonons, permittivity and Born charges with their ground state (13 atoms, 60 k-points, further k-points of its own for the field's response): 16 s on 16 vCPUs (AMD EPYC).", "pydefect, finite-size charge corrections, 18 runs: 2 to 4 s each on 4 vCPUs (AMD EPYC), summing to 48 s.", "Its runs, timed or not, include those on the perfect crystal, and the semilocal search for the defect's structures."]}}